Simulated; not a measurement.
{"formula": "Hf2O(PO4)2", "space_group": "Cmce", "property": "band gap under pressure", "method": {"name": "r²SCAN, from cells of slightly less and more volume with the shape and atoms relaxed, at 0 K", "program": "dft", "known_error": "In our tests of r²SCAN on nine mostly stiff crystals without moments, the gap's dE/d ln V was on average 1.0 eV from the measured one and its dE/dP 7 meV per GPa, though a soft crystal's error per GPa can be many times that."}, "notes": ["The slopes leave out spin–orbit coupling, which can change them.", "The remaining notes are on the crystal's structure and ground state.", "The gap in r²SCAN is typically 20 to 30% too narrow, by our tests."], "values": {"gap_slope_with_pressure_meV_per_GPa": 25.6, "gap_slope_with_log_volume_eV": -4.26, "least_direct_gap_slope_with_log_volume_eV": -4.55, "hydrostatic_bulk_modulus_GPa": 167}, "structure": {"cell": {"a": 6.61, "b": 8.661, "c": 11.864}, "sites": [["Hf", "8f", 0, 0.2059, 0.0621], ["P", "8f", 0, 0.1066, 0.3527], ["O", "4a", 0, 0, 0], ["O", "8f", 0, 0.0639, 0.6229], ["O", "8f", 0, 0.1383, 0.228], ["O", "16g", 0.1761, 0.1913, 0.415]], "relaxed_in": "r²SCAN", "starting_structure": "a calculated one from the Materials Cloud three-dimensional crystals database, as copied in the data set Massive Atomic Diversity"}, "ground_state": {"method": "r²SCAN", "program": "dft", "energy_above_hull_meV_per_atom": 5, "band_gap_eV": 5.55, "band_gap_with_spin_orbit_eV": 5.52, "magnetic_order": "none"}, "notes_on_the_results": {"notes": ["With 2% less and more volume (steps of 0.02 in ln V), and the shape and atoms relaxed, the pressure changes by +3.46 and −3.21 GPa, which is a bulk modulus of 167 GPa. Each 1% of volume changes a by 0.44%, b by 0.30% and c by 0.26%.", "The r²SCAN gap changes by +84 meV when squeezed and by −86 meV when stretched, so dE/d ln V is −4.26 eV and dE/dP is 25.6 meV per GPa.", "The least direct gap changes by +89 meV when squeezed and by −93 meV when stretched, so its dE/d ln V is −4.55 eV and its dE/dP is 27.3 meV per GPa.", "The remaining notes are on the crystal's structure and ground state.", "The crystal lies 5 meV per atom above another structure of this formula, one from the Materials Project in space group C2/m."]}, "run_times": {"this_property": ["r²SCAN relaxation in a fixed cell, 6 runs (26 atoms, 144 k-points): from 20 s (3 steps) to 46 s (4 steps) on 16 vCPUs, summing to 3.4 min.", "r²SCAN single point with band energies, 3 runs (26 atoms, 30 k-points, bands at 22 k-points): 8 to 11 s each on 16 vCPUs (AMD EPYC), summing to 28 s.", "Together these used 62 vCPU-minutes."]}}